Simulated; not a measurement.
{"formula": "SnTc2F8", "space_group": "C2/m", "property": "relaxed structure and formation energy", "method": {"name": "r²SCAN+rVV10", "program": "our DFT code", "known_error": "On layered crystals in our tests, it missed measured formation enthalpies by 0.08 eV per atom and volumes by 1.9% on average; but in 131 F-rich crystals, r²SCAN+rVV10, mostly without a U, made every volume smaller than the measured one, by 6% on average. Its competing phases and elements may have used any of our builds. Put on one zero, their energies agreed within 0.13 meV per atom in nine of ten, but about one magnetic run in fifty ended in another state."}, "notes": ["A learned potential took the relaxation's first steps, and DFT finished it. No distortion of lower symmetry was looked for, except any that an order of spins or orbitals brings, so the crystal may be unstable against one.", "The values with spin–orbit coupling rest on a further run, with no atom moved and the spins started along c. All the others leave it out.", "The hull is built from a list of measured and predicted phases of these elements, in the same method. Most of those were relaxed by a learned potential and then loosely by DFT, which in a few left the potential's cell as it was.", "In our tests the cohesive energies of 22 transition metals missed by 0.4 eV per atom on average, and a compound carries its elements' errors in proportion.", "The density takes Tc's mass number as 98.", "A label such as F1 counts that element's sites, in the structure's order.", "Our list of phases has no other structure of this formula, so none was compared.", "Technetium has no stable isotope, so this crystal is radioactive.", "Its gap is called direct or indirect in the zone of the magnetic cell, which is twice as large as the crystal's primitive cell and folds its bands.", "Without a U, the gap in r²SCAN+rVV10 of a compound with moments on an open d shell can be several times too narrow.", "r²SCAN+rVV10 can choose the wrong magnetic order, or give one to a crystal that really has none."], "values": {"formation_energy_eV_per_atom": -2.315, "energy_above_hull_meV_per_atom": 6, "cohesive_energy_eV_per_atom": 4.48, "band_gap_eV": 2.18, "gap_is_direct": true, "least_direct_gap_eV": 2.18, "density_g_per_cm3": 4.91, "volume_Å3_per_atom": 14.35, "magnetic_order": "antiferromagnetic", "kind_of_order_is_decided_in_this_method": true, "net_moment_μB_per_formula_unit": 0.0, "formation_energy_with_spin_orbit_eV_per_atom": -2.31, "band_gap_with_spin_orbit_eV": 2.16, "dimensions_of_bonding": 3, "is_polar": false, "nearest_neighbours_Å": {"Tc–F": 1.92, "Sn–F": 2.44}, "neighbours": {"Sn": "8 F (4 at 2.44, 2 at 2.47 and 2 at 2.62 Å) [SnF₈ cube]", "Tc": "5 F (4 at 1.92 to 1.99 and 1 at 2.40 Å) and 1 Tc at 2.14 Å", "F1": "1 Tc at 1.92 Å and 1 Sn at 2.47 Å (Tc–F–Sn 142°)", "F2": "2 Tc at 1.99 and 2.40 Å and 1 Sn at 2.62 Å", "F3": "1 Tc at 1.93 Å and 1 Sn at 2.44 Å (Tc–F–Sn 139°)"}, "lowest_mixture_of_other_formulas": [{"formula": "TcF4", "space_group": "Fdd2", "share_of_atoms": 0.606, "formation_energy_eV_per_atom": -2.39, "structure_is_from": "our own calculations"}, {"formula": "Sn3F8", "space_group": "P2_1/c", "share_of_atoms": 0.333, "formation_energy_eV_per_atom": -2.616, "structure_is_from": "the Materials Project"}, {"formula": "Tc", "share_of_atoms": 0.061}], "energy_above_that_mixture_meV_per_atom": 6}, "structure": {"cell": {"a": 8.166, "b": 7.921, "c": 5.301, "beta": 112.98}, "sites": [["Sn", "2a", 0, 0, 0], ["Tc", "4i", 0.4365, 0, 0.7815], ["F", "4i", 0.1913, 0, 0.7359], ["F", "4i", 0.3434, 0, 0.2933], ["F", "8j", 0.0764, 0.2585, 0.2722]], "relaxed_in": "r²SCAN+rVV10", "before_relaxation": {"source": "a guess, made by putting other elements into another crystal's structure, and relaxing or resizing it with learned potentials", "space_group": "C2/m", "cell": {"a": 8.21, "b": 7.819, "c": 5.452, "beta": 109.28}, "sites": [["Sn", "2a", 0, 0, 0], ["Tc", "4i", 0.4442, 0, 0.7977], ["F", "4i", 0.2024, 0, 0.7633], ["F", "4i", 0.345, 0, 0.2929], ["F", "8j", 0.0724, 0.2566, 0.2643]]}}, "repeats": [{"of": "relaxation and ground state", "report": ["VASP relaxed SnTc₂F₈ again in r²SCAN+rVV10, from our DFT code's structure but with its own starting spins, with VASP's own PAW files and energies of the elements. Our DFT code's values are in brackets.", "It has space group C2/m, with a = 8.171 Å (8.166 Å), b = 7.927 Å (7.921 Å), c = 5.304 Å (5.301 Å), β = 113.05° (112.98°), and no atom shifted by more than 0.004 Å within the cell.", "Formation energy: −2.332 eV per atom (−2.315).", "Volume: 14.37 Å³ per atom (14.35).", "Gap: 2.14 eV (2.18).", "Net moment: 0.00 μB per formula unit (0.00).", "Largest site moment: 0.94 μB (0.93).", "Magnetism: antiferromagnetic, with no net moment. Spins are opposed in all of the Tc–Tc pairs at 2.14 Å. The spins form alternating (001) layers, 2.1 to 2.7 Å apart. The moments within atomic spheres, whose radii are about 0.4 of each atom's shortest bond and so grow with it, are Tc ±0.94, F1 ±0.06, F2 ±0.03, F3 ±0.06 μB.", "This is the lowest state found from 14 collinear starts. On the structure relaxed from parallel spins, rougher runs with fewer k-points give the states these energies in meV per Tc, by the share of Tc–Tc pairs that are opposed: all at 2.13 Å, all at 3.53 Å and none at 5.18 Å, −137; all at 2.13 Å, none at 3.53 Å and all at 5.18 Å, −137; this order (all at 2.13 Å, all at 3.53 Å and all at 5.18 Å), −136; all at 2.13 Å, none at 3.53 Å and none at 5.18 Å, −136; parallel (0.6 μB on Tc), 0. With each relaxed and with the full k-points, this state lies 137 meV per Tc below parallel spins. The order that is lowest in the list has no final run to set against this one, so the pattern of the opposed spins is in doubt. The list leaves out further states, from −134 up."], "run_times": {"this_calculation": ["The learned potential PET-OMat, finite-difference Hessian to precondition DFT's relaxation, 9 runs (11 atoms): 6 to 9 s each on 4 vCPUs (AMD EPYC), summing to 71 s."]}}], "notes_on_the_results": {"notes": ["Through its 8 F, Sn shares corners with 10 Tc. Through its 5 F, Tc shares an edge with 1 Tc, and corners with 5 Sn.", "The strongest bonds, judged by their lengths, form a three-dimensional network, which would be layers without the Tc–F bonds of 2.40 Å or more.", "The formation energy is relative to grey Sn, hcp Tc and F₂ molecules."]}, "run_times": {"relaxation_and_ground_state": ["The learned potential PET-MAD, first guess at the structure, which DFT may not use (11 atoms): 9 s on 4 vCPUs (AMD EPYC).", "Our DFT code, r²SCAN+rVV10 single point, 9 runs (11 atoms): from 8 s (60 k-points, light settings) to 21 s (60 k-points, spin-polarised) on 4 vCPUs (Intel Xeon), summing to 2.4 min.", "Our DFT code, r²SCAN+rVV10 single point, 11 runs (spin-polarised): from 4 s (22 atoms, 30 k-points, light settings) to 10 s (22 atoms, 40 k-points, light settings) on 16 vCPUs, summing to 78 s.", "Our DFT code, r²SCAN+rVV10 relaxation, 8 runs: from 4 s (11 atoms, 120 k-points, 2 steps) to 26 s (11 atoms, 120 k-points, spin-polarised, 14 steps) on 16 vCPUs (Intel Xeon), summing to 2.2 min.", "Our DFT code, r²SCAN+rVV10 single point with band energies, 3 runs (22 atoms, spin-polarised): from 4 s (18 k-points, bands at 11 k-points) to 34 s (147 k-points, bands at 27 k-points) on 16 vCPUs, summing to 55 s.", "Our DFT code, r²SCAN+rVV10+SOC single point with band energies (22 atoms, 18 k-points, bands at 11 k-points): 10 s on 16 vCPUs (AMD EPYC).", "Together these used 84 vCPU-minutes."]}}